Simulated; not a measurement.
{"formula": "YVW2O8", "space_group": "P2/c", "property": "band gap and magnetic moments under pressure", "method": {"name": "r²SCAN+U (U = 1 eV on V and 3 eV on W), from cells of slightly less and more volume with the shape and atoms relaxed, at 0 K", "program": "dft", "known_error": "In our tests of r²SCAN on nine mostly stiff crystals without moments, the gap's dE/d ln V was on average 1.0 eV from the measured one and its dE/dP 7 meV per GPa, though a soft crystal's error per GPa can be many times that, and those tests say nothing of a magnet's slopes."}, "notes": ["The slopes leave out spin–orbit coupling, which can change them.", "The remaining notes are on the crystal's structure and ground state.", "The gap in r²SCAN+U may be too narrow, but a U on Mo or W can also open a gap in a crystal that is really a metal.", "The magnetic orders were compared without spin–orbit coupling, which is strong on W, and can change which is lowest.", "r²SCAN+U can choose the wrong magnetic order, or give one to a crystal that really has none."], "caution": "Some of these results are doubtful; see the notes after them.", "structure": {"cell": {"a": 5.218, "b": 5.652, "c": 10.764, "beta": 116.05}, "sites": [["Y", "2e", 0, 0.1721, 0.25], ["V", "2f", 0.5, 0.8328, 0.25], ["W", "4g", 0.2407, 0.3373, 0.9952], ["O", "4g", 0.1737, 0.4001, 0.6153], ["O", "4g", 0.251, 0.1131, 0.1227], ["O", "4g", 0.2861, 0.146, 0.8583], ["O", "4g", 0.3279, 0.3818, 0.4075]], "relaxed_in": "r²SCAN+U (U = 1 eV on V and 3 eV on W)", "starting_structure": "a calculated one from the Materials Project"}, "values": {"gap_slope_with_pressure_meV_per_GPa": -4.9, "gap_slope_with_log_volume_eV": 0.85, "least_direct_gap_slope_with_log_volume_eV": -0.75, "log_moment_slope_with_log_volume": 0.22, "hydrostatic_bulk_modulus_GPa": 174}, "ground_state": {"method": "r²SCAN+U", "program": "dft", "energy_above_hull_meV_per_atom": 64, "band_gap_eV": 0.73, "band_gap_with_spin_orbit_eV": 0.75, "magnetic_order": "ferromagnetic"}, "notes_on_the_results": {"notes": ["With 2% less and more volume (steps of 0.02 in ln V), and the shape and atoms relaxed, in the same magnetic order, the pressure changes by +3.56 and −3.39 GPa, which is a bulk modulus of 174 GPa. Each 1% of volume changes a by 0.33%, b by 0.52% and c by 0.19%, and the angles too.", "The r²SCAN+U gap changes by −21 meV when squeezed and by +13 meV when stretched, so dE/d ln V is 0.85 eV and dE/dP is −4.9 meV per GPa. The two sides differ, so that slope is rough.", "The least direct gap changes by +14 meV when squeezed and by −15 meV when stretched, so its dE/d ln V is −0.75 eV and its dE/dP is 4.3 meV per GPa.", "The integral of the spin density's size, which is 0.36 μB per atom, changes by −0.42% when squeezed and by +0.47% when stretched, so d ln m/d ln V is 0.22. The net moment doesn't change.", "A slope of under 1 eV in the volume is within the method's error, so even its sign is unsure.", "The remaining notes are on the crystal's structure and ground state.", "A U works against bonds between atoms of Mo or W, and favours moments in their place. In this crystal, atoms of Mo or W have moments, and their polyhedra share edges or faces. Not all such neighbours really bond. But if these do, their moments, their couplings and the gap may be false, and a form with shorter bonds may be more stable. An oxide may also seem much more stable than it is: of 36 with such moments, the U lowered the energy above the hull in 28, and by over 100 meV per atom in 11."]}, "run_times": {"this_property": ["r²SCAN+U relaxation in a fixed cell, 9 runs (24 atoms, 140 k-points, spin-polarised): from 44 s (3 steps) to 95 s (6 steps) on 16 vCPUs (AMD EPYC), summing to 11 min.", "r²SCAN+U single point with band energies, 3 runs (24 atoms, 140 k-points, spin-polarised): from 29 s (bands at 45 k-points) to 44 s (bands at 82 k-points) on 16 vCPUs (AMD EPYC), summing to 1.8 min.", "Together these used 3.4 vCPU-hours."]}}